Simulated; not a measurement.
{"formula": "Ga5P3Se3", "space_group": "Pmm2", "property": "point defect", "of": {"defect": "P on Se's site", "site": ["Se", "2h", 0.5, 0.3412, 0.7306]}, "method": {"name": "HSE06 supercell at one k-point, with the atoms held where r²SCAN left them after a search in PBEsol, and corrected for its size", "program": "VASP 6.6.1, with our DFT code for the band gap and the permittivities, and pydefect 0.10.1 for the correction", "known_error": "This sort of defect wasn't checked systematically, but donors' levels deeper than 0.1 eV were 0.3 eV from measured ones on average, and anion vacancies' 0.5 eV; it binds localised holes less deeply than our study in r²SCAN, by up to 2 eV in the widest gaps."}, "notes": ["Charges from +1 to −1 were calculated, in a supercell of 55 atoms whose images lie 9.5 Å apart. There, at one mean-value k-point, away from Γ, VASP relaxed eleven defect structures with PBEsol, and then, with r²SCAN, the best at each charge that the defect held. A relaxation stops, often at its first step in the second functional, once it is predicted to gain under 4 meV more in the first or 8 meV in the second, and that gain is counted. One that runs out of steps may have up to 50 meV left. The size correction (after Kumagai and Oba) uses a static permittivity of 10.4 to 11.9 by axis. Of two sites it is on the one that is lowest at a charge of −1, by 0.93 eV in PBEsol. Its other charges were started only there, and on another site its levels may differ.", "Only the nearest neighbours are listed, so longer bonds may be left out."], "caution": "Some of these results are doubtful; see the notes after them.", "values": {"host_band_gap_eV": 1.59, "stable_charges": [0, -1], "further_charges_may_be_stable": true, "transition_levels": [{"charges": "0/-1", "above_valence_band_eV": null, "below_conduction_band_eV": null}]}, "structure": {"cell": {"a": 3.86, "b": 11.578, "c": 5.509}, "sites": [["Ga", "1a", 0, 0, 0], ["Ga", "2g", 0, 0.3365, 0.0084], ["Ga", "2h", 0.5, 0.1632, 0.4969], ["P", "1c", 0.5, 0, 0.7516], ["P", "2g", 0, 0.1667, 0.2493], ["Se", "1b", 0, 0.5, 0.2591], ["Se", "2h", 0.5, 0.3412, 0.7306]], "relaxed_in": "r²SCAN", "starting_structure": "a calculated one, made by putting other elements into a structure from the Materials Project or the Crystallography Open Database and relaxing it with the learned potential PET-OMat"}, "ground_state": {"method": "r²SCAN", "program": "our DFT code", "energy_above_hull_meV_per_atom": 6, "magnetic_order": "none"}, "notes_on_the_results": {"notes": ["VASP then ran HSE06 on three of the defect's structures and on the perfect cell, with the atoms held. Those are the states that were stable in r²SCAN or might become so, and the hybrid hasn't tested any other charge. The valence-band top is the perfect cell's highest level, moved by r²SCAN's step from its k-point to the true top, and the gap of 1.6 eV is HSE06's by our DFT code.", "As the Fermi level rises through the gap, the defect's charge goes from 0 to −1. (0/−1) isn't settled: at a charge of 0, the study in r²SCAN, with self-interaction taken out, traps its hole, and the hybrid binds it less than that study does, and by under 0.6 eV if at all, on a structure from that study. It isn't known whether the defect can turn positive.", "Counting from the valence-band top, the study from r²SCAN's energies, in the same gap, has (0/−1) at 0.38 eV. That study's energy at a charge of 0 isn't plain r²SCAN's, whose self-interaction tends to spread a carrier. The trapped hole's energy is taken from its orbital, as calculated in the same structure without that carrier.", "At a charge of −1, it has 3 Ga at 2.32 Å, where Se had 3 Ga at 2.43 to 2.46 Å.", "With self-interaction taken out, the study in r²SCAN traps a hole 0.38 eV from the valence-band top, at a charge of 0. Methods can differ by half an eV or more on such a carrier, even on one structure.", "These further numbers aren't settled. A state at a charge of 0 isn't counted, since a carrier is bound less than in r²SCAN with its self-interaction taken out. If it is counted, then by HSE06's own states, at 0 and −1, (0/−1) lies 0.27 eV above the valence-band top.", "No starting structure put a second hole into the first one's distortion, so a state with two may lie lower than any here, which would deepen its level or add one.", "The remaining notes are on the crystal's structure and ground state.", "At its size, the gap in r²SCAN is typically 20 to 40% too narrow, by our tests, and can be under half the real one."]}, "run_times": {"this_property": ["Our DFT code, r²SCAN single point (11 atoms, 32 k-points): 10 s on 4 vCPUs (AMD EPYC).", "Our DFT code, HSE06 single point with band energies (11 atoms, 64 k-points, bands at 4 k-points): 1.8 min on 16 vCPUs (AMD EPYC).", "Our DFT code, r²SCAN single point with band energies (11 atoms, 72 k-points, bands at 4 k-points): 13 s on 4 vCPUs (AMD EPYC).", "Our DFT code, r²SCAN DFPT Γ-point phonons, permittivity and Born charges with their ground state (11 atoms, 100 k-points, 384-point k-mesh for the density and further k-points of its own for the field's response): 87 s on 16 vCPUs (AMD EPYC).", "pydefect, finite-size charge corrections, 18 runs: 2 to 4 s each on 4 vCPUs (AMD EPYC), summing to 42 s.", "Its runs, timed or not, include those on the perfect crystal, and the semilocal search for the defect's structures."]}}